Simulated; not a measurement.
{"formula": "PbIn2Br2Cl2", "space_group": "C2/m", "property": "band gap", "method": {"name": "HSE06, without phonons or spin–orbit coupling, but for the values that name the coupling", "program": "dft", "known_error": "In our tests on ten halides of Tl or Pb, HSE06 without spin–orbit coupling missed the measured gap by 0.3 eV on average, either way."}, "notes": ["HSE06's band edges were sought on its k-mesh, at points where the ground state's bands lie at or near their edges, and where its own levels pointed to a narrower gap. So a place that symmetry doesn't fix is usually taken from those bands, and is only rough.", "The change that spin–orbit coupling makes to the gap is from HSE06 made self-consistent with it.", "In our tests on five halides of Tl or Pb, HSE06's gap with the coupling was 0.4 to 1.0 eV narrower than the measured one.", "Coordinates of k are in the reciprocal axes of the conventional cell."], "values": {"band_gap_eV": 2.26, "gap_type": "indirect", "valence_top_at": "zone-boundary point k = (0, 0, 0.5)", "conduction_bottom_at": "Γ", "least_direct_gap_eV": 2.41, "least_direct_gap_at": "near k = (0.2, 0, 0.23)", "band_gap_with_spin_orbit_eV": 2.06, "least_direct_gap_with_spin_orbit_eV": 2.18}, "structure": {"cell": {"a": 15.28, "b": 4.269, "c": 7.679, "beta": 113.57}, "sites": [["Pb", "2a", 0, 0, 0], ["In", "4i", 0.1334, 0, 0.5823], ["Br", "4i", 0.2108, 0, 0.2435], ["Cl", "4i", 0.4812, 0, 0.2371]], "relaxed_in": "r²SCAN+rVV10", "starting_structure": "a calculated one from the Alexandria database"}, "ground_state": {"method": "r²SCAN+rVV10", "program": "dft", "energy_above_hull_meV_per_atom": 68, "band_gap_eV": 1.89, "band_gap_with_spin_orbit_eV": 1.7, "magnetic_order": "none"}, "run_times": {"this_property": ["HSE06 single point with band energies, 2 runs (7 atoms): 8 s (16 k-points, bands at 2 k-points) and 15 s (48 k-points, bands at 8 k-points) on 16 vCPUs (AMD EPYC).", "HSE06+SOC single point with band energies (7 atoms, 16 k-points, bands at 2 k-points): 27 s on 16 vCPUs (AMD EPYC).", "Together these used 13 vCPU-minutes."]}}